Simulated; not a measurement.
{"title": "A matched pair for the selective deposition of Mo: MoCl₅, with SiMe₂(NMe₂)₂ as the inhibitor, on oxidised W and on SiO₂", "precursor": "MoCl₅ [molybdenum pentachloride]", "inhibitor": "SiMe₂(NMe₂)₂ [bis(dimethylamino)dimethylsilane]", "co-reactant": "H₂ [hydrogen]", "series": ["Selective deposition: MoCl₅ [molybdenum pentachloride], after SiMe₂(NMe₂)₂ [bis(dimethylamino)dimethylsilane], on two surfaces. The first is each member in turn, and the second is amorphous SiO₂ with 4.1 OH per nm²", "Selective deposition: MoCl₅ [molybdenum pentachloride], after each inhibitor, on two surfaces. The first is amorphous WO₃ with 4.1 OH per nm² (a model of tungsten's native oxide), and the second is amorphous SiO₂ with 4.1 OH per nm²"], "method": "Plane-wave PAW DFT, on periodic slabs. Learned potentials quenched any glass and proposed the poses and paths, and r²SCAN+rVV10 refined the lowest, so it gives the structures, bond lengths and charges. The other functionals' energies are single points on those structures, with hybrids only where the slab has a gap. A lower pose or path may exist, and only a few sorts of first reaction were searched. On a layer those were up to three sorts at what is left of the surface, and one attack on the inhibitor.", "known_errors": "Such calculations failed our test of whether they predict a measured selectivity. A kinetic rule, which we fixed beforehand, turned their energies into a call of growth on one surface, on the other, or with no selectivity. It was right for 22 of 50 published cases (44%), where always saying “no selectivity” is right for 25. Of the 25 selective cases it got 6 and had 3 backwards, and it called 9 of the other 25 selective. Where all the functionals agreed it was right for 19 of 38. On 24 further cases it got 11, as does that same guess. This tests the slabs, the energies and that rule together, and says nothing of any one energy's accuracy. The simpler comparisons of rates that are given here weren't tested themselves, and neither they nor the methods' agreement should be read as a forecast of whether or where a film grows. Each surface is one small, ideal patch, which is taken to stay as it is. A rate is that of the most reactive site that was found, however scarce, so a face with few such sites can seem as reactive as one with many. Steps, grain boundaries, dirt, later reactions, the precursor's decomposition in the gas and the growth of nuclei are left out, so a ratio of first steps' rates isn't a film's selectivity. This method's transition states missed our check against measurements: r²SCAN+rVV10 put 18 of 19, mostly of small molecules on silicon and metals, lower against the gas than experiments do, and was off by 0.38 eV on average (76% of their mean size, or 3.7 decades in a rate at 250 °C), and rev-vdW-DF2 by 0.30 eV (59%). A second check judged r²SCAN+rVV10's mean errors by pass marks that we fixed beforehand. Its measurements are mostly of small molecules, and its desorptions mostly of weakly bound ones, near 200 K. The 55 free-energy barriers to desorption from metals were 22% off, mostly too high, which passes, but is no better than guessing one value for all (rev-vdW-DF2 was 30% off, mostly too low, and misses). Without Au and Ag r²SCAN+rVV10's error is 32%, which would miss. The 31 on bare oxides and graphite were 18% off, which passes (rev-vdW-DF2 was 29% off, and misses). The 20 prefactors of desorption were 1.5 decades off, mostly too high, which only just passes, but is no better than guessing one value for all. The 16 free-energy barriers to a first reaction on metals were 26% off, mostly too low, which misses (rev-vdW-DF2 was 26% off, mostly too low, and misses). The 14 free-energy barriers to a layer's decomposition on metals were 51% off, mostly too high, which misses, and is no better than guessing one value for all (rev-vdW-DF2 was 50% off, and misses). The worst was four times too high, in a perfect layer that left its fragments no free site, and 3 more layers gave no value. The 10 chances that a precursor reacts at a collision were 4.2 decades off, too high in 8, which misses, and is no better than guessing one value for all (rev-vdW-DF2 was 4.0 decades off, too high in 8, and misses). About half of those references are our estimates from the dose that saturates a face, whereas the calculation is for its best site. The 12 chances that H₂ or CH₄ reacts at a collision with a metal were 1.6 decades off, too high in 12, which passes (rev-vdW-DF2 was 1.0 decades off, too high in 10, and passes). The 43 full layers' densities were 27% off, which misses. On metals the outcome was right for 42 of 43 molecules that react on heating, and 18 of 27 that leave whole, which misses. Another 5 of its slowest cases hadn't ended. No rate was checked for a precursor of Mo, Ru or Hf, on a native oxide, or for any precursor on a layer. The SiO₂ slab isn't in its lowest form. The values here count from the slab as it was prepared, unless they say otherwise.", "definitions": "Energies are electronic ones, in eV, with no zero-point term. A binding energy, a top and a reaction energy count from the surface and the molecule apart, and are negative where they lie lower. A reaction's top is its highest saddle, or what stands in for one, and its products may lie higher still. Its barrier is that top above the whole molecule's bound state, as it's given. No barrier was searched between that state and the gas or a path's start, so the desorption barrier is taken as the binding's size. A reaction's values are those of the site where its path was followed, and its product may lie lower at another. A table of the fastest reaction's rates takes each method's own fastest at each temperature. But on a layer each reaction's way in from the gas was followed too, and gives the top where it's the harder step. A layer's loss counts from the intact layer, with any co-reactant apart. It's that of one of the better-held molecules, so a weaker one may go sooner, and the last ones later. A method that has no value for it is given r²SCAN+rVV10's in the fates. Those and the uptakes are a freshly dosed layer's, before any co-reactant. A star marks what is bound to the surface, and ·H a molecule or ligand that has taken up a hydrogen.", "rates": {"about": "Rates are by transition-state theory, from each named method's energies on r²SCAN+rVV10's structures, with a value for each temperature. The spread is the range of the methods' logarithms. rev-vdW-DF2 and optB88-vdW are close kin, so their agreement shows little. Gases are ideal, with their translation, rigid rotation, symmetry number and spin. Calculated vibrations are r²SCAN+rVV10's harmonic ones, of the whole molecule and of the surface's light atoms that it engages. A small imaginary one counts as real, and any under 50 cm⁻¹ is raised to that. Vibrations from the clean face are r²SCAN+rVV10's harmonic ones for the same sort of state without the inhibitor, so they leave out any entropy that crowding takes. Estimated vibrations come from a rule of ours, which turns a gas's rigid motions into soft vibrations and is fitted to calculated ones, so their prefactors are only typical ones. On 919 calculated states, most of them outside that fit, it misses the free energy's thermal part by 12% on average (about 13-fold in a rate at 280 °C), and by far more with bulky ligands, so it's shifted to match a like calculated state where there is one. Every site is taken to cover 0.2 nm², to match the calculated one, to ignore its neighbours and to trap each molecule that strikes it while it's empty. Desorption follows from that by detailed balance. “At once” marks a constant over kT/h, about 10¹³ s⁻¹, where this theory fails and no spread is given. A reaction's rate is how fast an unreacted site is converted for good, if that were its only reaction. A product can fall back until its by-product leaves, or until a further step uses it up, which is assumed to take a second. Only the time that a site spends unreacted is counted, so a rate can exceed that step's. A layer's group that leaves as a molecule counts as lost only once it's in the gas. The rate includes the wait for a molecule, so it can't exceed the collisions, and methods that all reach that limit may still differ on the barrier. Tunnelling, other conformers and a weakly bound molecule's free gliding are left out, so the spread isn't the whole error. These are single steps on an ideal face, and not rates of growth.", "celsius": [250, 400, 550], "pressures_Pa": {"precursor": 10, "inhibitor": 100, "co-reactant": 100}}, "surfaces": {"oxidised W": {"is": "amorphous WO₃ with 4.1 OH per nm² (a model of tungsten's native oxide)", "note": "This is one patch of 1.5 nm² of one glass, whose sites differ from each other and from other patches'. All of its W is W(VI), where a real native oxide has lower oxides and the metal beneath it, which can take or give electrons.", "slab's_band_edges_from_the_vacuum_eV": {"r²SCAN+rVV10": {"highest_filled": -8.19, "lowest_empty": -5.36}, "HSE06-D3(BJ)": {"highest_filled": -8.97, "lowest_empty": -5.14}}}, "SiO₂": {"is": "amorphous SiO₂ with 4.1 OH per nm²", "note": "This is one patch of 1.5 nm² of one glass, whose sites differ from each other and from other patches'. It has strained small rings, and hollows about 5 Å deep.", "slab's_band_edges_from_the_vacuum_eV": {"r²SCAN+rVV10": {"highest_filled": -8.15, "lowest_empty": -1.93}, "HSE06-D3(BJ)": {"highest_filled": -9.09, "lowest_empty": -1.75}}}}, "precursor_on_the_clean_surfaces": {"oxidised W": {"doubts": ["Some of these results are doubtful; see the notes after them."], "whole_molecule": {"held_by": "1 bond between its Mo and the face's O, 2 bonds between its Cl and the face's W and 1 hydrogen bond between its Cl and the face's H", "shortest_distances_Å": {"its Mo to the face's O": 1.78, "its Cl to the face's W": 2.46, "its Cl to the face's H": 2.29}, "its_most_stretched_bond": "Mo–Cl, by 17%", "bader_charge_of_the_bound_molecule_e": -0.25, "binding_energy_eV": {"r²SCAN+rVV10": -1.43, "rev-vdW-DF2": -1.2, "optB88-vdW": -1.45, "HSE06-D3(BJ)": -1.47, "spread": "0.27 eV (19%)"}, "vibrations": "calculated", "desorption": {"log10_prefactor_per_second_at_400_C": 17.9, "log10_rate_constant_per_second": {"r²SCAN+rVV10": [5.4, 8.2, 9.9], "rev-vdW-DF2": [7.6, 9.9, 11.4], "optB88-vdW": [5.3, 8.1, 9.9], "HSE06-D3(BJ)": [5.1, 7.9, 9.7], "spread": [2.5, 2.0, 1.7]}}}, "fastest_reaction_by_r²SCAN+rVV10_at_400_C": {"equation": "O–H* + MoCl₅ → O–MoCl₄* + HCl", "doubts": ["Some of these results are doubtful; see the notes after them."], "sort": "exchange of its Cl with the face's O–H", "lengths_at_its_top_Å": {"O–H, parting": 2.55, "H–Cl, forming": 1.3, "Mo–O, forming": 1.98}, "reaction_energy_with_the_by_product_in_the_gas_eV": {"r²SCAN+rVV10": 0.18, "rev-vdW-DF2": 0.22, "optB88-vdW": 0.02, "HSE06-D3(BJ)": 0.13, "spread": "0.20 eV (111%)"}, "the_same_with_the_product_settled_to_a_lower_form_which_the_rates_do_not_use_eV": {"r²SCAN+rVV10": -0.74, "rev-vdW-DF2": -0.64, "optB88-vdW": -0.85, "HSE06-D3(BJ)": -0.67, "spread": "0.21 eV (28%)"}, "desorption_barrier_of_the_by_product_eV": {"r²SCAN+rVV10": 0.39, "rev-vdW-DF2": 0.34, "optB88-vdW": 0.4, "HSE06-D3(BJ)": 0.41, "spread": "0.07 eV (18%)"}, "vibrations": "calculated", "log10_prefactor_per_second_at_400_C": 13.8, "notes_on_the_results": {"doubts": ["Another proposed path, which might be lower, came to nothing in DFT."]}}, "other_reactions": [{"equation": "MoCl₅ → MoCl₄* + Cl*", "doubts": ["Some of these results are doubtful; see the notes after them."], "r²SCAN+rVV10": {"reaction_energy_eV": -1.09}, "notes_on_the_results": {"doubts": ["At 400 °C its product mostly falls back.", "Its saddle is very loose, or another motion's."]}}], "notes_on_the_results": {"doubts": ["D3's coefficients for W switch near these structures, by a step of about 0.13 eV for each such atom, so HSE06-D3(BJ)'s values are less sure."]}}, "SiO₂": {"cell": "1.45 nm², 101 atoms before the gas, 1×1 k-points and 540 eV", "whole_molecule": {"held_by": "1 bond between its Mo and the face's O and 1 hydrogen bond between its Cl and the face's H", "shortest_distances_Å": {"its Mo to the face's O": 2.28, "its Cl to the face's H": 2.11}, "bader_charge_of_the_bound_molecule_e": -0.04, "binding_energy_eV": {"r²SCAN+rVV10": -1.08, "rev-vdW-DF2": -0.9, "optB88-vdW": -1.18, "HSE06-D3(BJ)": -1.15, "spread": "0.28 eV (26%)"}, "vibrations": "calculated", "desorption": {"log10_prefactor_per_second_at_400_C": 17.6, "log10_rate_constant_per_second": {"r²SCAN+rVV10": [8.3, 10.4, 11.7], "rev-vdW-DF2": [10.0, 11.7, 12.8], "optB88-vdW": [7.4, 9.7, 11.1], "HSE06-D3(BJ)": [7.6, 9.9, 11.3], "spread": [2.6, 2.0, 1.7]}}}, "fastest_reaction_by_r²SCAN+rVV10_at_400_C": {"equation": "O–H* + MoCl₅ → O–MoCl₄* + HCl", "doubts": ["Some of these results are doubtful; see the notes after them."], "sort": "exchange of its Cl with the face's O–H", "lengths_at_its_top_Å": {"O–H, parting": 1.83, "H–Cl, forming": 1.31, "Mo–O, forming": 1.96}, "reaction_energy_with_the_by_product_in_the_gas_eV": {"r²SCAN+rVV10": -0.2, "rev-vdW-DF2": -0.15, "optB88-vdW": -0.4, "HSE06-D3(BJ)": -0.35, "spread": "0.25 eV (125%)"}, "the_same_with_the_product_settled_to_a_lower_form_which_the_rates_do_not_use_eV": {"r²SCAN+rVV10": -0.67, "rev-vdW-DF2": -0.5, "optB88-vdW": -0.65, "HSE06-D3(BJ)": -0.72, "spread": "0.22 eV (33%)"}, "desorption_barrier_of_the_by_product_eV": {"r²SCAN+rVV10": 0.34, "rev-vdW-DF2": 0.31, "optB88-vdW": 0.4, "HSE06-D3(BJ)": 0.37, "spread": "0.09 eV (26%)"}, "vibrations": "calculated", "log10_prefactor_per_second_at_400_C": 13.3, "notes_on_the_results": {"doubts": ["Another proposed path, which might be lower, came to nothing in DFT."]}}, "other_reactions": [{"equation": "MoCl₅ → MoCl₄* + Cl*", "no_result": "DFT followed it, but its top, its product or its rate was unsound, so its values are left out. As calculated it wasn't clearly faster than those that are given, though it might be."}]}}, "inhibitor_on_the_clean_surfaces": {"oxidised W": {"doubts": ["Some of these results are doubtful; see the notes after them."], "whole_molecule": {"held_by": "2 bonds between its N and the face's W", "shortest_distances_Å": {"its N to the face's W": 2.34}, "its_most_stretched_bond": "Si–N, by 5%", "bader_charge_of_the_bound_molecule_e": 0.31, "binding_energy_eV": {"r²SCAN+rVV10": -1.28, "rev-vdW-DF2": -1.08, "optB88-vdW": -1.4, "HSE06-D3(BJ)": -0.99, "ωB97M-V": -1.29, "spread": "0.41 eV (32%)"}, "vibrations": "calculated", "desorption": {"log10_prefactor_per_second_at_400_C": 20.9, "log10_rate_constant_per_second": {"r²SCAN+rVV10": [10.6, 12.9, "at once"], "rev-vdW-DF2": [12.5, "at once", "at once"], "optB88-vdW": [9.4, 12.0, "at once"], "HSE06-D3(BJ)": ["at once", "at once", "at once"], "ωB97M-V": [10.5, 12.8, "at once"]}}}, "fastest_reaction_by_r²SCAN+rVV10_at_400_C": {"equation": "O–H* + SiMe₂(NMe₂)₂ → O–SiMe₂(NMe₂)* + HNMe₂, with further changes of bonds", "doubts": ["Some of these results are doubtful; see the notes after them."], "sort": "exchange of its NMe₂ with the face's O–H", "lengths_at_its_top_Å": {"O–H, parting": 1.54, "H–N, forming": 1.07, "Si–O, forming": 2.89}, "desorption_barrier_of_the_by_product_eV": {"r²SCAN+rVV10": 0.5, "rev-vdW-DF2": 0.44, "optB88-vdW": 0.6, "HSE06-D3(BJ)": 0.53, "spread": "0.16 eV (32%)"}, "vibrations": "calculated", "notes_on_the_results": {"doubts": ["Another proposed path, which might be lower, came to nothing in DFT.", "Its saddle is very loose, or another motion's.", "Bonds other than its own changed too, and the energies include that."]}}, "other_reactions": [{"equation": "SiMe₂(NMe₂)₂ → SiMe₂(NMe₂)* + NMe₂*", "r²SCAN+rVV10": {"reaction_energy_eV": -1.65}, "notes_on_the_results": {"doubts": ["At 400 °C its product mostly falls back."]}}], "notes_on_the_results": {"doubts": ["D3's coefficients for W switch near these structures, by a step of about 0.13 eV for each such atom, so HSE06-D3(BJ)'s values are less sure."]}}, "SiO₂": {"cell": "1.45 nm², 101 atoms before the gas, 1×1 k-points and 540 eV", "whole_molecule": {"held_by": "2 hydrogen bonds between its N and the face's H", "shortest_distances_Å": {"its N to the face's H": 1.6}, "bader_charge_of_the_bound_molecule_e": 0.17, "binding_energy_eV": {"r²SCAN+rVV10": -1.3, "rev-vdW-DF2": -1.23, "optB88-vdW": -1.45, "HSE06-D3(BJ)": -1.28, "ωB97M-V": -1.21, "spread": "0.24 eV (18%)"}, "vibrations": "calculated", "desorption": {"log10_prefactor_per_second_at_400_C": 20.0, "log10_rate_constant_per_second": {"r²SCAN+rVV10": [8.5, 11.1, 12.7], "rev-vdW-DF2": [9.1, 11.5, 13.1], "optB88-vdW": [7.0, 9.9, 11.8], "HSE06-D3(BJ)": [8.6, 11.2, 12.8], "ωB97M-V": [9.3, 11.7, 13.2], "spread": [2.3, 1.8, 1.4]}}}, "fastest_reaction_by_r²SCAN+rVV10_at_400_C": {"equation": "O–H* + SiMe₂(NMe₂)₂ → O–SiMe₂(NMe₂)* + HNMe₂", "sort": "exchange of its NMe₂ with the face's O–H", "lengths_at_its_top_Å": {"O–H, parting": 1.95, "H–N, forming": 1.02, "Si–O, forming": 2.2}, "desorption_barrier_of_the_by_product_eV": {"r²SCAN+rVV10": 0.41, "rev-vdW-DF2": 0.37, "optB88-vdW": 0.54, "HSE06-D3(BJ)": 0.41, "ωB97M-V": 0.45, "spread": "0.17 eV (41%)"}, "vibrations": "calculated", "log10_prefactor_per_second_at_400_C": 11.3}}}, "inhibitor_layers": {"oxidised W": {"form": "a layer of SiC₄H₁₃N from SiMe₂(NMe₂)₂, held by Si–O bonds, in place of some of the face's H (SiMe₂(NMe₂)₂ + 2 H* → SiC₄H₁₃N* + C₂H₇N)", "doubts": ["Some of these results are doubtful; see the notes after them."], "molecules_in_the_cell": 3, "molecules_per_nm2": 2.0, "height_Å": 3.1, "bonds_to_the_face": {"Si–O": {"for_each_molecule": 1.0, "mean_Å": 1.6}}, "hydrogen_bonds": {"its N–H to the face's O": {"for_each_molecule": 1.0, "mean_Å": 1.87}}, "share_of_the_face_hidden_from_above": 0.79, "widest_opening_from_above_Å": 2.8, "widest_opening_with_one_missing_Å": 6.4, "energy_of_adding_the_first_eV": {"r²SCAN+rVV10": -1.74, "rev-vdW-DF2": -1.69, "optB88-vdW": -1.92, "HSE06-D3(BJ)": -1.88, "ωB97M-V": -1.75, "spread": "0.23 eV (13%)"}, "notes_on_the_results": {"doubts": ["A lone molecule's first product reacted further as DFT relaxed it, and the layer is of what it became. In a crowded layer that might not happen.", "D3's coefficients for W switch near these structures, by a step of about 0.13 eV for each such atom, so HSE06-D3(BJ)'s values are less sure."]}}, "SiO₂": {"form": "a layer of SiC₄H₁₂N from SiMe₂(NMe₂)₂, held by Si–O bonds, in place of some of the face's H (SiMe₂(NMe₂)₂ + H* → SiC₄H₁₂N* + C₂H₇N)", "molecules_in_the_cell": 3, "molecules_per_nm2": 2.1, "height_Å": 3.8, "bonds_to_the_face": {"Si–O": {"for_each_molecule": 1.0, "mean_Å": 1.68}}, "share_of_the_face_hidden_from_above": 0.74, "widest_opening_from_above_Å": 4.0, "widest_opening_with_one_missing_Å": 6.1, "face's_protons_left_in_the_cell": {"O–H": 3}, "energy_of_adding_the_first_eV": {"r²SCAN+rVV10": -1.47, "rev-vdW-DF2": -1.4, "optB88-vdW": -1.56, "HSE06-D3(BJ)": -1.49, "ωB97M-V": -1.41, "spread": "0.16 eV (11%)"}, "loss_by_heat": {"equation": "C₄H₁₂NOSi* + H* → C₄H₁₃NOSi", "doubts": ["Some of these results are doubtful; see the notes after them."], "reaction_energy_with_the_by_product_in_the_gas_eV": {"r²SCAN+rVV10": 2.52, "rev-vdW-DF2": 2.26, "optB88-vdW": 2.59, "HSE06-D3(BJ)": 2.54, "ωB97M-V": 2.56, "spread": "0.33 eV (13%)"}, "vibrations": "calculated", "log10_rate_per_molecule_per_second": {"r²SCAN+rVV10": [-6.6, -2.2, 0.6], "rev-vdW-DF2": [-4.9, -0.9, 1.7], "optB88-vdW": [-5.7, -1.5, 1.2], "HSE06-D3(BJ)": [-6.3, -2.0, 0.8], "ωB97M-V": [-6.3, -1.9, 0.8], "spread": [1.7, 1.3, 1.1]}, "notes_on_the_results": {"doubts": ["Another proposed path, which might be lower, came to nothing in DFT.", "A path with a saddle 0.22 eV lower was passed over, for its poorer product or its other stages.", "The layer is crowded, in that its weakest molecule gains 0.5 eV less than a lone one in r²SCAN+rVV10. Any one molecule's loss can relieve that, so a fast loss may only thin the layer."]}}, "loss_by_H₂": {"equation": "C₄H₁₂NSi* + H₂ → C₄H₁₃NSi + H*", "doubts": ["Some of these results are doubtful; see the notes after them."], "reaction_energy_with_the_by_product_in_the_gas_eV": {"r²SCAN+rVV10": 1.38, "rev-vdW-DF2": 1.21, "optB88-vdW": 1.52, "HSE06-D3(BJ)": 1.34, "ωB97M-V": 1.49, "spread": "0.31 eV (22%)"}, "vibrations": "calculated", "log10_rate_per_molecule_per_second": {"r²SCAN+rVV10": [-21.8, -16.1, -12.6], "rev-vdW-DF2": [-20.7, -15.3, -11.9], "optB88-vdW": [-21.9, -16.3, -12.7], "HSE06-D3(BJ)": [-21.4, -15.9, -12.3], "ωB97M-V": [-23.6, -17.5, -13.7], "spread": [2.9, 2.2, 1.8]}, "notes_on_the_results": {"doubts": ["The layer is crowded, in that its weakest molecule gains 0.5 eV less than a lone one in r²SCAN+rVV10. Any one molecule's loss can relieve that, so a fast loss may only thin the layer."]}}}}, "precursor_on_a_full_layer": {"SiO₂": {"note": "These take the layer as given, though r²SCAN+rVV10 doesn't show it to stay at 550 °C.", "cell": "1.45 nm², with 152 atoms in the slab and its layer, 1×1 k-points and a cutoff of 540 eV", "not_searched": ["The clean face's reaction MoCl₅ → MoCl₄* + Cl* wasn't searched here."], "whole_molecule": {"held_by": "bonding of its Mo to an inhibitor's N", "shortest_distances_Å": {"its Mo to an inhibitor's N": 2.49}, "height_of_its_Mo_above_the_undisturbed_layer's_highest_heavy_atom_Å": 2.3, "bader_charge_of_the_bound_molecule_e": -0.22, "binding_energy_eV": {"r²SCAN+rVV10": -0.99, "rev-vdW-DF2": -0.85, "optB88-vdW": -1.03, "HSE06-D3(BJ)": -0.94, "spread": "0.18 eV (18%)"}, "vibrations": "estimated", "desorption": {"log10_prefactor_per_second_at_400_C": 18.2, "log10_rate_constant_per_second": {"r²SCAN+rVV10": [8.9, 11.0, 12.3], "rev-vdW-DF2": [10.3, 12.1, 13.2], "optB88-vdW": [8.5, 10.7, 12.1], "HSE06-D3(BJ)": [9.5, 11.5, 12.7], "spread": [1.8, 1.4, 1.1]}}}, "fastest_reaction_by_r²SCAN+rVV10_at_400_C": {"equation": "O–H* + MoCl₅ → O–MoCl₄* + HCl", "sort": "exchange of its Cl with the face's O–H", "lengths_at_its_top_Å": {"O–H, parting": 1.29, "H–Cl, forming": 1.5, "Mo–O, forming": 1.99}, "vibrations": "calculated and from the clean face and estimated", "log10_prefactor_per_second_at_400_C": 13.2}, "other_reactions": [{"equation": "O–[C₄H₁₂NSi]* + MoCl₅ → O–MoCl₄* + [C₄H₁₂NSi]Cl, where the inhibitor's group is in square brackets"}]}}, "precursor_on_a_layer_with_one_molecule_missing": {"oxidised W": {"doubts": ["Some of these results are doubtful; see the notes after them."], "whole_molecule": {"held_by": "bonding of its Mo to the face's O, bonding of its Cl to the face's W and hydrogen bonding of its Cl to an inhibitor's H", "shortest_distances_Å": {"its Cl to an inhibitor's H": 2.57, "its Cl to the face's W": 2.87, "its Mo to the face's O": 1.83}, "height_of_its_Mo_above_the_undisturbed_layer's_highest_heavy_atom_Å": -0.8, "bader_charge_of_the_bound_molecule_e": -0.44, "binding_energy_eV": {"r²SCAN+rVV10": -1.87, "rev-vdW-DF2": -1.6, "optB88-vdW": -1.89, "HSE06-D3(BJ)": -1.86, "spread": "0.29 eV (16%)"}, "vibrations": "estimated", "desorption": {"log10_prefactor_per_second_at_400_C": 17.3, "log10_rate_constant_per_second": {"r²SCAN+rVV10": [0.2, 4.1, 6.5], "rev-vdW-DF2": [2.8, 6.1, 8.1], "optB88-vdW": [0.0, 3.9, 6.3], "HSE06-D3(BJ)": [0.3, 4.1, 6.5], "spread": [2.8, 2.2, 1.8]}}}, "other_reactions": [{"equation": "MoCl₅ → MoCl₄* + Cl*", "doubts": ["Some of these results are doubtful; see the notes after them."], "r²SCAN+rVV10": {"reaction_energy_eV": -1.35}, "notes_on_the_results": {"doubts": ["At 400 °C its product mostly falls back.", "Its saddle wasn't followed down to the reactants and the products."]}}], "notes_on_the_results": {"doubts": ["D3's coefficients for W switch near these structures, by a step of about 0.13 eV for each such atom, so HSE06-D3(BJ)'s values are less sure."]}}, "SiO₂": {"note": "These take the layer as given, though r²SCAN+rVV10 doesn't show it to stay at 550 °C.", "cell": "1.45 nm², with 135 atoms in the slab and its layer, 1×1 k-points and a cutoff of 540 eV", "not_searched": ["The clean face's reaction MoCl₅ → MoCl₄* + Cl* wasn't searched here."], "whole_molecule": {"held_by": "bonding of its Mo to an inhibitor's N", "shortest_distances_Å": {"its Mo to an inhibitor's N": 2.46}, "height_of_its_Mo_above_the_undisturbed_layer's_highest_heavy_atom_Å": 1.6, "bader_charge_of_the_bound_molecule_e": -0.17, "binding_energy_eV": {"r²SCAN+rVV10": -0.81, "rev-vdW-DF2": -0.68, "optB88-vdW": -0.85, "HSE06-D3(BJ)": -0.83, "spread": "0.17 eV (21%)"}, "vibrations": "estimated", "desorption": {"log10_prefactor_per_second_at_400_C": 17.6, "log10_rate_constant_per_second": {"r²SCAN+rVV10": [10.1, 11.8, 12.8], "rev-vdW-DF2": [11.3, 12.8, "at once"], "optB88-vdW": [9.7, 11.5, 12.6], "HSE06-D3(BJ)": [9.9, 11.7, 12.7], "spread": [1.6, 1.3, null]}}}, "fastest_reaction_by_r²SCAN+rVV10_at_400_C": {"equation": "O–H* + MoCl₅ → O–MoCl₄* + HCl", "sort": "exchange of its Cl with the face's O–H", "lengths_at_its_top_Å": {"O–H, parting": 1.42, "H–Cl, forming": 1.41, "Mo–O, forming": 2.04}, "reaction_energy_with_the_by_product_in_the_gas_eV": {"r²SCAN+rVV10": -0.09, "rev-vdW-DF2": 0.03, "optB88-vdW": -0.21, "HSE06-D3(BJ)": -0.17, "spread": "0.24 eV"}, "desorption_barrier_of_the_by_product_eV": {"rev-vdW-DF2": 0.3, "optB88-vdW": 0.38, "HSE06-D3(BJ)": 0.34}, "vibrations": "calculated and from the clean face and estimated", "log10_prefactor_per_second_at_400_C": 13.2, "notes_on_the_results": {"doubts": ["The search met a form of the layer that lies 0.30 eV below the one that it was given, and its energies count from that."]}}, "other_reactions": [{"equation": "O–[C₄H₁₂NSi]* + MoCl₅ → O–MoCl₄* + [C₄H₁₂NSi]Cl, where the inhibitor's group is in square brackets", "r²SCAN+rVV10": {"reaction_energy_with_the_by_product_in_the_gas_eV": 0.13}, "notes_on_the_results": {"doubts": ["The search met a form of the layer that lies 0.30 eV below the one that it was given, and its energies count from that."]}}], "notes_on_the_results": {"doubts": ["The search met a form of the layer that lies 0.30 eV below the one that it was given, and its energies count from that.", "The precursor binds less strongly here than on the full layer. That layer's pose was tried here too, less the missing molecule, and did worse than there."]}}}, "comparison": {"about": "These are calculated steps on ideal slabs, and no forecast of whether or where a film grows, even where the methods agree. A rule that we built on such steps called 22 of 50 published cases of selective deposition rightly (44%), where always saying “no selectivity” gets 25. What follows comes from the same states as the rates above. The precursor's uptake is how often an empty site gains it for at least a second. Where the bound molecule stays that long, every collision is assumed to count, less any that a calculated saddle before that state turns back. Otherwise it's the collisions times the chance of its likeliest reaction that leaves its central atom there. It has a range where a product can fall back or carry that atom off, or where the whole molecule, if it ignored its neighbours, would fill most sites but leaves within a second, as the further step that uses that state up takes a second or no time. Where r²SCAN+rVV10 has a by-product leave within that second, its calculated exit is the further step, and gives no range. By our own criterion the inhibitor stays where a lone molecule takes the layer's form within 100 s at 100 Pa, and then can't return to the gas within a second. A form that loses an H to a metal, or an acidic one to a bare metallic nitride's N or a metal's adsorbed O (whose hop to the metal is assumed), stays instead unless it's over 0.2 eV uphill in free energy, with that H adsorbed or gone as H₂ at 0.1 Pa, and always where we lack the H's energy. The layer is then taken to be complete, unless heat removes one of its molecules, or takes one over the top of a scission on a metal (other than a β hydrogen's), within a second, which may only thin it, and the precursor then has no rate. Nor has it where a form that wouldn't last crosses such a top, or loses one of two fragments other than H, sooner than it returns to the gas. Otherwise, where no form stays the surface is taken to be clean, though a few molecules may still break there, and where only another form does, whose layer wasn't calculated, the precursor has no rate. A layer is full by our own cut-off on what a further molecule gains, and a missing molecule's site is as it was before the inhibitor came. Further bonds, cross-links and reactions of a molecule's leftover ligands are left out, and only a few sorts of loss were searched. A form that has given off a by-product is assumed not to return, though on a hydroxylated oxide it might, by taking a neighbouring OH's proton.", "the_inhibitor's_fate": {"oxidised W": {"note": "These leave out its decomposition, which has no calculated rate.", "r²SCAN+rVV10": ["stays", "stays", "stays"], "rev-vdW-DF2": ["stays", "stays", "stays"], "optB88-vdW": ["stays", "stays", "stays"], "HSE06-D3(BJ)": ["stays", "stays", "stays"]}, "SiO₂": {"r²SCAN+rVV10": ["stays", "stays", "thins or decomposes"], "rev-vdW-DF2": ["stays", "stays", "thins or decomposes"], "optB88-vdW": ["stays", "stays", "thins or decomposes"], "HSE06-D3(BJ)": ["stays", "stays", "thins or decomposes"], "ωB97M-V": ["stays", "stays", "thins or decomposes"]}}, "log10_of_the_precursor's_uptake_on_oxidised W_over_that_on_SiO₂": {"without the inhibitor": {"r²SCAN+rVV10": ["-2.5 to 1.0", "-1.7 to 1.6", "-1.3 to 1.6"], "rev-vdW-DF2": ["-2.3 to 1.5", "-1.6 to 1.4", "-1.3 to 1.2"], "optB88-vdW": ["-1.9 to 0.0", "-1.8 to 0.4", "-1.5 to 0.7"], "HSE06-D3(BJ)": ["-2.7 to 0.3", "-2.0 to 1.1", "-1.6 to 1.6"], "spread": [1.5, 1.2, 0.9]}}, "at_400_C": {"the inhibitor": "By r²SCAN+rVV10, on oxidised W the inhibitor stays, and on SiO₂ it stays. On oxidised W the layer is of what a lone molecule went on to become (SiMe₂(NMe₂)₂ + 2 H* → SiC₄H₁₃N* + C₂H₇N) after exchange of its NMe₂ with the face's O–H, which might not happen in a crowd. On oxidised W each of its molecules keeps a reactive group on its Si, whose further reactions are left out. On oxidised W no rate is given for the layer's loss by heat or H₂. On SiO₂ heat removes a better-held molecule of the layer in very roughly 10^2 s (C₄H₁₂NOSi* + H* → C₄H₁₃NOSi, +2.5 eV), which may only thin it, as it's crowded. What that leaves can differ from the calculated gap. On SiO₂ one more molecule would still lower the free energy, by up to 0.5 eV, so a real layer may be denser, and may block better. On SiO₂ each of its molecules keeps a reactive group on its Si, whose further reactions are left out.", "without the inhibitor": "By r²SCAN+rVV10, on oxidised W the precursor is taken up by reacting (O–H* + MoCl₅ → O–MoCl₄* + HCl), at about 10^1 s⁻¹, or at about 10^4 s⁻¹ if the product of another path (MoCl₅ → MoCl₄* + Cl*), which can fall back, is used up at once. On oxidised W that reaction may have an easier way than the one that is given, so the rate may be too low. On SiO₂ the precursor is taken up by reacting (O–H* + MoCl₅ → O–MoCl₄* + HCl), at about 10^2 s⁻¹. On SiO₂ that reaction may have an easier way than the one that is given, so the rate may be too low. Its calculated uptake is left undecided between the two by all 4 methods. It's over 1 s⁻¹ on both by r²SCAN+rVV10, optB88-vdW and HSE06-D3(BJ)."}}, "run_times": {"about": "Measured hours of all the calculations that this pair draws on, most of which other records share. A card is a GPU.", "programs": ["dft", "dft", "PET-MAD-S 1.6.0", "simple-dftd3 1.7"], "r²SCAN+rVV10": {"core_hours": 1148.57}, "rev-vdW-DF2": {"core_hours": 49.8}, "optB88-vdW": {"core_hours": 58.53}, "HSE06-D3(BJ)": {"core_hours": 88.3, "card_hours": 0.38}, "ωB97M-V": {"core_hours": 26.24, "card_hours": 0.25}, "searches, and other runs": {"core_hours": 467.57, "card_hours": 0.32}}}